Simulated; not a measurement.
{"formula": "Hf6TaIn5", "space_group": "Cmmm", "property": "orbital make-up of the electronic states", "method": {"name": "r²SCAN, with Löwdin's projections of the states", "program": "our DFT code", "known_error": "In our tests on 61 crystals, our DFT code and VASP agreed within 0.05 eV on a centre and 1 point on a share nine times in ten, but another choice of orbitals often changes a share by 10 to 60% of itself, and typically moves a centre by 0.1 eV, or by 0.3 for an early metal's d and 0.7 for a metal's p."}, "notes": ["Our DFT code projects the states on free atoms' orbitals, made orthogonal by Löwdin's method, and our own script averages over energy, so counts and shares are approximate.", "A shell's centre is the mean energy of the middle 80% of its filled states, over all its element's atoms, and its marks are the means around their 10% and 90% points. Its count includes its share of the bonds, so a formally empty shell has one too.", "Energies are from the Fermi level, and states are counted down to −17 eV. A shell may have gaps between its marks, so its centre is a mean and needn't be a level. Weight in a distant band can pull a mark far out, and the centre too.", "Densities of states are of both spins, and are converged to about 5%, except beside narrow peaks and in dips. Those at the Fermi level are averaged over about 0.1 eV, so beside a steep edge they take in its tail.", "The rest of the states lies in shells that aren't named, such as most elements' outer s, or in no orbital, as between the atoms. Most metals' empty p shells aren't projected on, so their neighbours' counts and shares take in part of that weight.", "These states are calculated without spin–orbit coupling, which would split Hf 5d, In 5p and Ta 5d."], "values": {"filled_shells": {"Hf 5d": {"electrons_per_atom": 3.1, "centre_eV": -1.73, "lower_mark_eV": -5.0, "upper_mark_eV": -0.3}, "Ta 5d": {"electrons_per_atom": 4.0, "centre_eV": -1.45, "lower_mark_eV": -3.7, "upper_mark_eV": -0.3}, "In 5s": {"electrons_per_atom": 1.0, "centre_eV": -6.31, "lower_mark_eV": -8.5, "upper_mark_eV": -3.1}, "In 5p": {"electrons_per_atom": 2.3, "centre_eV": -2.93, "lower_mark_eV": -6.7, "upper_mark_eV": -0.7}}, "states_at_the_fermi_level_per_eV_per_atom": 0.58, "mean_states_per_eV_per_atom_in_ranges_from_the_fermi_level": {"−1.5 to 0 eV": 0.84, "−0.3 to 0 eV": 0.86, "0 to 0.3 eV": 0.57, "0 to 1.5 eV": 0.53}, "shares_at_the_fermi_level_percent": {"Hf 5d": 65, "In 5p": 17, "Ta 5d": 11, "In 5s": 1, "the rest": 6}, "states_at_the_fermi_level_per_eV_per_atom_of_its_element": {"Hf 5d": 0.76, "Ta 5d": 0.76, "In 5s": 0.016, "In 5p": 0.23}}, "structure": {"cell": {"a": 4.406, "b": 13.556, "c": 8.505}, "sites": [["Hf", "4k", 0, 0, 0.2392], ["Hf", "8n", 0, 0.3355, 0.2414], ["Ta", "2b", 0.5, 0, 0], ["In", "2c", 0.5, 0, 0.5], ["In", "4i", 0, 0.162, 0], ["In", "4j", 0, 0.168, 0.5]], "relaxed_in": "r²SCAN", "starting_structure": "a calculated one from the Alexandria database"}, "ground_state": {"method": "r²SCAN", "program": "our DFT code", "energy_above_hull_meV_per_atom": 28, "magnetic_order": "none"}, "notes_on_the_results": {"notes": ["Within 1.5 eV of the Fermi level the density of states, per eV and atom and averaged over about 0.1 eV, is highest (1.07) at −0.35 eV. It stays above half of that from −2.78 to +0.53 eV, which reaches beyond those 1.5 eV. Within 1.5 eV of the Fermi level it is lowest (0.41) at +0.75 eV."]}, "run_times": {"this_property": ["Our DFT code, r²SCAN single point with density of states (12 atoms, 324 k-points, 2,048-point k-mesh for the density of states): 2.0 min on 16 vCPUs (Intel Xeon)."]}}